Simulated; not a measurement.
{"formula": "CaPd6In5", "space_group": "Cmmm", "property": "relaxed structure and formation energy", "method": {"name": "r²SCAN", "program": "our DFT code", "known_error": "On alloys and other crystals with few anions or none in our tests, it missed measured formation enthalpies by 0.05 eV per atom and volumes by 1.5% on average. Its competing phases and elements may have used any of our builds. Put on one zero, their energies agreed within 0.13 meV per atom in nine of ten, but about one magnetic run in fifty ended in another state."}, "notes": ["A learned potential took the relaxation's first steps, and DFT finished it. No distortion of lower symmetry was looked for, except any that an order of spins or orbitals brings, so the crystal may be unstable against one.", "The hull is built from a list of measured and predicted phases of these elements, in the same method. Most of those were relaxed by a learned potential and then loosely by DFT, which in a few left the potential's cell as it was.", "In our tests the cohesive energies of 22 transition metals missed by 0.4 eV per atom on average, and a compound carries its elements' errors in proportion.", "The states at the Fermi level are averaged over about 0.1 eV.", "A label such as Pd1 counts that element's sites, in the structure's order.", "The formation energy is relative to fcc Ca, fcc Pd (ferromagnetic in r²SCAN, unlike the real metal; the moments lower that metal by about 10 meV per Pd atom) and tetragonal In.", "Our list of phases has no other structure of this formula, so none was compared."], "values": {"formation_energy_eV_per_atom": -0.623, "energy_above_hull_meV_per_atom": 21, "cohesive_energy_eV_per_atom": 3.85, "band_gap_eV": 0.0, "states_at_fermi_level_per_eV_per_atom": 0.32, "unenhanced_sommerfeld_coefficient_mJ_per_K2_per_mol_of_atoms": 0.75, "density_g_per_cm3": 9.65, "volume_Å3_per_atom": 17.97, "magnetic_order": "none", "dimensions_of_bonding": 3, "is_polar": false, "nearest_neighbours_Å": {"Pd–In": 2.76, "Ca–Pd": 2.92}, "neighbours": {"Ca": "8 Pd (4 at 2.92 and 4 at 2.98 Å) and 6 In (4 at 3.27 and 2 at 3.30 Å)", "Pd1": "6 In (2 at 2.76, 2 at 2.80 and 2 at 2.89 Å), 2 Ca at 2.92 Å and 1 Pd at 3.09 Å", "Pd2": "7 In at 2.77 to 2.92 Å, 1 Ca at 2.98 Å and 3 Pd (2 at 3.15 and 1 at 3.19 Å)", "In1": "8 Pd (4 at 2.80 and 4 at 2.92 Å), 4 In at 3.27 Å and 2 Ca at 3.30 Å", "In2": "8 Pd (2 at 2.83 and 6 at 2.89 Å), 2 Ca at 3.27 Å and 4 In (2 at 3.30 and 2 at 3.36 Å)", "In3": "8 Pd (2 at 2.76, 2 at 2.77 and 4 at 2.83 Å) and 6 In (2 at 3.27, 2 at 3.30 and 2 at 3.37 Å)"}, "lowest_mixture_of_other_formulas": [{"formula": "CaPd3In2", "space_group": "P6mm", "share_of_atoms": 0.5, "formation_energy_eV_per_atom": -0.715, "structure_is_from": "our own calculations"}, {"formula": "Pd13In9", "space_group": "P-3m1", "share_of_atoms": 0.262, "formation_energy_eV_per_atom": -0.588, "structure_is_by_analogy": true}, {"formula": "Pd2In3", "space_group": "P-3m1", "share_of_atoms": 0.238, "formation_energy_eV_per_atom": -0.556, "structure_is_from": "the Materials Project"}], "energy_above_that_mixture_meV_per_atom": 21}, "structure": {"cell": {"a": 4.67, "b": 14.011, "c": 6.59}, "sites": [["Ca", "2a", 0, 0, 0], ["Pd", "4l", 0, 0.5, 0.2659], ["Pd", "8n", 0, 0.1747, 0.2579], ["In", "2d", 0, 0, 0.5], ["In", "4i", 0, 0.3363, 0], ["In", "4j", 0, 0.3367, 0.5]], "relaxed_in": "r²SCAN", "before_relaxation": {"source": "a calculated one from the Alexandria database", "space_group": "Cmmm", "cell": {"a": 4.681, "b": 13.995, "c": 6.757}, "sites": [["Ca", "2a", 0, 0, 0], ["Pd", "4l", 0, 0.5, 0.2654], ["Pd", "8n", 0, 0.1735, 0.2582], ["In", "2d", 0, 0, 0.5], ["In", "4i", 0, 0.336, 0], ["In", "4j", 0, 0.3362, 0.5]]}}, "repeats": [{"of": "relaxation and ground state", "report": ["VASP relaxed CaPd₆In₅ again in r²SCAN, from our DFT code's structure but with its own starting spins, with VASP's own PAW files and energies of the elements. Our DFT code's values are in brackets.", "It has space group Cmmm, with a = 4.648 Å (4.670 Å), b = 13.932 Å (14.011 Å), c = 6.660 Å (6.590 Å), and no atom shifted by more than 0.004 Å within the cell.", "Formation energy: −0.621 eV per atom (−0.623).", "Volume: 17.97 Å³ per atom (17.97).", "Gap: 0.00 eV (0.00)."], "run_times": {"this_calculation": ["The learned potential PET-OMat, finite-difference Hessian to precondition DFT's relaxation, 2 runs (12 atoms): 10 s each on 4 vCPUs (AMD EPYC)."]}}], "notes_on_the_results": {"notes": ["The relaxed crystal is itself among the listed phases, one from Alexandria.", "No lower state came from starting with parallel spins."]}, "run_times": {"relaxation_and_ground_state": ["The learned potential PET-MAD, first guess at the structure, which DFT may not use (12 atoms): 16 s on 4 vCPUs (AMD EPYC).", "Our DFT code, r²SCAN single point, 4 runs (12 atoms): from 8 s (144 k-points, light settings) to 20 s (144 k-points, spin-polarised, light settings) on 4 vCPUs (AMD EPYC), summing to 65 s.", "Our DFT code, r²SCAN single point (12 atoms, 432 k-points): 12 s on 16 vCPUs (AMD EPYC).", "Our DFT code, r²SCAN relaxation (12 atoms, 200 k-points, 5 steps): 9 s on 16 vCPUs (AMD EPYC).", "Our DFT code, r²SCAN single point with band energies (12 atoms, 192 k-points, bands at 188 k-points): 14 s on 16 vCPUs (AMD EPYC).", "Together these used 15 vCPU-minutes."]}}